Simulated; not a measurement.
{"formula": "SrCa3Sn2", "space_group": "Pmc2_1", "property": "infrared spectrum", "method": {"name": "r²SCAN, from the harmonic vibrations at Γ and the Born charges", "program": "dft", "known_error": "In our tests of r²SCAN on 200 measured infrared and Raman lines of 41 crystals, half of the frequencies were within 1.6% and nine in ten within 7%, soft ones worst, but no intensity was compared with a measurement."}, "notes": ["By symmetry, the optical modes are 6A2, seen in Raman spectra alone; and 11A1 + 5B1 + 11B2, seen in both Raman and infrared spectra.", "The lines are at their harmonic, transverse frequencies. Stability away from Γ wasn't calculated. Intensities are areas, averaged over directions and for a mole of the formula as it's written. A relative one has the largest as 100, and is null where symmetry forbids the line. Brackets give the direction of the field that is absorbed. Only the main shares of the kinetic energy are given.", "The values leave out spin–orbit coupling."], "values": {"infrared_active_lines": 27, "strongest_line_cm-1": 111, "its_intensity_km_per_mol": 358, "total_intensity_km_per_mol": 1690, "highest_polar_longitudinal_frequency_cm-1": 207, "lines": [{"frequency_cm-1": 60, "symmetry": "A2", "relative_intensity": null, "raman_active": true, "kinetic_energy": "Sn 77%"}, {"frequency_cm-1": 66, "symmetry": "A1 (∥ c)", "relative_intensity": 2, "raman_active": true, "kinetic_energy": "Sn 64%, Sr 20%, Ca 15%"}, {"frequency_cm-1": 68, "symmetry": "B2 (∥ b)", "relative_intensity": 5, "raman_active": true, "kinetic_energy": "Sn 66%, Ca 23%"}, {"frequency_cm-1": 76, "symmetry": "A1 (∥ c)", "relative_intensity": 9, "raman_active": true, "kinetic_energy": "Sr 49%, Sn 36%"}, {"frequency_cm-1": 77, "symmetry": "A2", "relative_intensity": null, "raman_active": true, "kinetic_energy": "Sn 70%, Sr 23%"}, {"frequency_cm-1": 80, "symmetry": "B1 (∥ a)", "relative_intensity": 7, "raman_active": true, "kinetic_energy": "Sn 74%, Ca 24%"}, {"frequency_cm-1": 85, "symmetry": "A1 (∥ c)", "relative_intensity": 0, "raman_active": true, "kinetic_energy": "Sn 73%, Sr 19%"}, {"frequency_cm-1": 92, "symmetry": "B2 (∥ b)", "relative_intensity": 7, "raman_active": true, "kinetic_energy": "Sn 80%, Sr 16%"}, {"frequency_cm-1": 93, "symmetry": "B1 (∥ a)", "relative_intensity": 13, "raman_active": true, "kinetic_energy": "Sr 70%, Sn 18%"}, {"frequency_cm-1": 93, "symmetry": "A2", "relative_intensity": null, "raman_active": true, "kinetic_energy": "Sr 66%, Sn 27%"}, {"frequency_cm-1": 96, "symmetry": "A1 (∥ c)", "relative_intensity": 5, "raman_active": true, "kinetic_energy": "Ca 50%, Sr 32%, Sn 18%"}, {"frequency_cm-1": 101, "symmetry": "B2 (∥ b)", "relative_intensity": 11, "raman_active": true, "kinetic_energy": "Sn 50%, Sr 44%"}, {"frequency_cm-1": 103, "symmetry": "A1 (∥ c)", "relative_intensity": 36, "raman_active": true, "kinetic_energy": "Sn 46%, Sr 44%"}, {"frequency_cm-1": 104, "symmetry": "B2 (∥ b)", "relative_intensity": 16, "raman_active": true, "kinetic_energy": "Sr 54%, Ca 37%"}, {"frequency_cm-1": 110, "symmetry": "B2 (∥ b)", "relative_intensity": 29, "raman_active": true, "kinetic_energy": "Sn 82%"}, {"frequency_cm-1": 111, "symmetry": "B1 (∥ a)", "relative_intensity": 100, "raman_active": true, "kinetic_energy": "Ca 59%, Sn 35%"}, {"frequency_cm-1": 111, "symmetry": "A2", "relative_intensity": null, "raman_active": true, "kinetic_energy": "Ca 95%"}, {"frequency_cm-1": 113, "symmetry": "A1 (∥ c)", "relative_intensity": 53, "raman_active": true, "kinetic_energy": "Ca 62%, Sn 37%"}, {"frequency_cm-1": 121, "symmetry": "A1 (∥ c)", "relative_intensity": 19, "raman_active": true, "kinetic_energy": "Ca 60%, Sn 36%"}, {"frequency_cm-1": 122, "symmetry": "B2 (∥ b)", "relative_intensity": 2, "raman_active": true, "kinetic_energy": "Ca 55%, Sr 24%, Sn 21%"}, {"frequency_cm-1": 139, "symmetry": "B2 (∥ b)", "relative_intensity": 47, "raman_active": true, "kinetic_energy": "Ca 76%, Sn 19%"}, {"frequency_cm-1": 151, "symmetry": "A1 (∥ c)", "relative_intensity": 25, "raman_active": true, "kinetic_energy": "Ca 85%"}, {"frequency_cm-1": 155, "symmetry": "B2 (∥ b)", "relative_intensity": 0, "raman_active": true, "kinetic_energy": "Ca 96%"}, {"frequency_cm-1": 169, "symmetry": "A1 (∥ c)", "relative_intensity": 1, "raman_active": true, "kinetic_energy": "Ca 88%"}, {"frequency_cm-1": 171, "symmetry": "B2 (∥ b)", "relative_intensity": 0, "raman_active": true, "kinetic_energy": "Ca 81%, Sr 18%"}, {"frequency_cm-1": 178, "symmetry": "A2", "relative_intensity": null, "raman_active": true, "kinetic_energy": "Ca 86%"}, {"frequency_cm-1": 180, "symmetry": "B1 (∥ a)", "relative_intensity": 37, "raman_active": true, "kinetic_energy": "Ca 86%"}, {"frequency_cm-1": 182, "symmetry": "A1 (∥ c)", "relative_intensity": 3, "raman_active": true, "kinetic_energy": "Ca 89%"}, {"frequency_cm-1": 188, "symmetry": "B2 (∥ b)", "relative_intensity": 32, "raman_active": true, "kinetic_energy": "Ca 88%"}, {"frequency_cm-1": 188, "symmetry": "A2", "relative_intensity": null, "raman_active": true, "kinetic_energy": "Ca 90%"}, {"frequency_cm-1": 192, "symmetry": "A1 (∥ c)", "relative_intensity": 0, "raman_active": true, "kinetic_energy": "Ca 92%"}, {"frequency_cm-1": 197, "symmetry": "B1 (∥ a)", "relative_intensity": 2, "raman_active": true, "kinetic_energy": "Ca 91%"}, {"frequency_cm-1": 204, "symmetry": "B2 (∥ b)", "relative_intensity": 8, "raman_active": true, "kinetic_energy": "Ca 92%"}]}, "structure": {"cell": {"a": 5.112, "b": 9.569, "c": 8.234}, "sites": [["Sr", "2a", 0, 0.0662, 0], ["Ca", "2a", 0, 0.3252, 0.3697], ["Ca", "2b", 0.5, 0.1828, 0.6722], ["Ca", "2b", 0.5, 0.4293, 0.0441], ["Sn", "2a", 0, 0.3606, 0.7614], ["Sn", "2b", 0.5, 0.144, 0.2793]], "relaxed_in": "r²SCAN", "starting_structure": "a calculated one from the Alexandria database"}, "ground_state": {"method": "r²SCAN", "program": "dft", "energy_above_hull_meV_per_atom": 6, "magnetic_order": "none"}, "notes_on_the_results": {"notes": ["The Born charges, as means over directions and each element's atoms, are 2.15 for Sr, 1.87 for Ca and −3.89 for Sn. A line's dipole needn't follow from the mean Born charges, since their principal values run from 1.49 to 2.43 for Ca.", "The remaining notes are on the crystal's structure and ground state.", "At its size, the gap in r²SCAN is typically 20 to 40% too narrow, by our tests, and can be under half the real one."]}, "run_times": {"this_property": ["r²SCAN DFPT Γ-point phonons, permittivity and Born charges with their ground state (12 atoms, 108 k-points, further k-points of its own for the field's response): 4.7 min on 16 vCPUs (Intel Xeon)."]}}